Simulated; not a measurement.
{"formula": "RbGaCr2O8", "space_group": "C2/m", "property": "dielectric response", "method": {"name": "r²SCAN perturbation theory, at 0 K", "program": "dft", "known_error": "In our tests against measurements, in r²SCAN, electronic permittivities under 5, in transition metals' compounds, were typically 10% off (4 crystals), and static ones under 20 were 4% off (85, mostly measured at room temperature)."}, "notes": ["The indices and the reflectance, at normal incidence, hold well below the gap and above the vibrations, and the polarisability is by Clausius and Mossotti's relation. A single permittivity is a mean over directions, and the single index and the reflectance follow from the mean electronic permittivity. The principal indices are listed lowest first, and the birefringence is their spread.", "Tensors have x along a and y in the plane of a and b, and a Born tensor is that of the atom at its site's listed position, with a row for each direction of the field. An element's sites are numbered in the structure's order.", "The listed frequencies are harmonic, at Γ and transverse, with each degenerate set given once. Stability away from Γ wasn't calculated.", "The remaining notes are on the crystal's structure and ground state.", "In a chromate or an alkali metal's vanadate, the gap in r²SCAN can be too wide, as four were by 15 to 23% in our tests."], "structure": {"cell": {"a": 8.59, "b": 5.442, "c": 8.035, "beta": 95.94}, "sites": [["Rb", "2a", 0, 0, 0], ["Ga", "2c", 0, 0, 0.5], ["Cr", "4i", 0.3771, 0, 0.695], ["O", "4i", 0.2278, 0, 0.5518], ["O", "4i", 0.3231, 0, 0.8794], ["O", "8j", 0.0159, 0.2491, 0.327]], "relaxed_in": "r²SCAN", "starting_structure": "a calculated one from the Materials Cloud three-dimensional crystals database, as copied in the data set Massive Atomic Diversity"}, "values": {"static_permittivity": 7.43, "electronic_permittivity": 3.23, "ionic_permittivity": 4.2, "refractive_index": 1.8, "principal_refractive_indices": [1.723, 1.799, 1.871], "birefringence": 0.148, "reflectance_below_the_gap": 0.081, "electronic_polarisability_Å3_per_formula_unit": 19.0, "static_permittivity_tensor": [[7.75, 0, 0.05], [0, 9.14, 0], [0.05, 0, 5.39]], "electronic_permittivity_tensor": [[3.24, 0, -0.01], [0, 3.5, 0], [-0.01, 0, 2.97]], "born_charges_e": [{"site": "Rb", "mean": 1.34, "tensor": [[1.09, 0, 0.14], [0, 1.3, 0], [-0.1, 0, 1.63]]}, {"site": "Ga", "mean": 4.26, "tensor": [[4.64, 0, -1.33], [0, 5.23, 0], [0.84, 0, 2.92]]}, {"site": "Cr", "mean": 3.21, "tensor": [[3.22, 0, 0.44], [0, 3.55, 0], [-0.29, 0, 2.86]]}, {"site": "O1", "mean": -1.51, "tensor": [[-2.6, 0, -1.27], [0, -0.68, 0], [-1.12, 0, -1.25]]}, {"site": "O2", "mean": -1.13, "tensor": [[-0.73, 0, 0.56], [0, -0.48, 0], [0.75, 0, -2.18]]}, {"site": "O3", "mean": -1.68, "tensor": [[-1.38, -1.16, 0.43], [-1.18, -2.82, 0.54], [0.15, 0.45, -0.85]]}], "infrared_active_frequencies_cm-1": [54, 71, 107, 140, 149, 193, 220, 256, 316, 357, 366, 404, 459, 468, 865, 888, 962, 987], "permittivity_that_each_adds": [0.36, 0.22, 0.52, 0.0, 0.01, 0.99, 0.8, 0.3, 0.15, 0.02, 0.05, 0.06, 0.02, 0.05, 0.31, 0.16, 0.11, 0.09], "other_optical_frequencies_cm-1": [90, 119, 134, 144, 200, 283, 376, 399, 402, 411, 441, 817, 868, 967, 1038], "highest_polar_longitudinal_frequency_cm-1": 1043}, "ground_state": {"method": "r²SCAN", "program": "dft", "energy_above_hull_meV_per_atom": 0, "magnetic_order": "none"}, "notes_on_the_results": {"notes": ["Of the 4.20 that the ions add to the mean permittivity, 0.99 comes from the vibration at 193 cm⁻¹ (kinetic energy 60% O and 35% Ga), 0.80 from that at 220 cm⁻¹ (69% Ga, 18% O and 13% Cr) and 0.52 from that at 107 cm⁻¹ (65% Rb and 24% O). The lowest vibration that adds 0.1 or more is at 54 cm⁻¹ (76% Rb), and adds 0.36. The polar vibrations' mean frequency, weighted by what each adds and taken over inverse squares, is 127 cm⁻¹.", "The lowest optical vibration's kinetic energy is 76% Rb, and the highest one's 69% O and 31% Cr.", "The structure's symmetry forbids piezoelectricity."]}, "run_times": {"this_property": ["r²SCAN DFPT Γ-point phonons, permittivity and Born charges with their ground state (12 atoms, 96 k-points, further k-points of its own for the field's response): 29 s on 16 vCPUs (AMD EPYC)."]}}